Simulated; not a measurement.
{"formula": "Cs2CdO2", "space_group": "C2/m", "property": "lattice thermal conductivity", "of": {"temperature_K": 300}, "method": {"name": "the phonons' Boltzmann equation by relaxation times, with three-phonon and isotope scattering, and wave-like tunnelling between branches, on forces from r²SCAN+rVV10", "program": "The DFT code and phono3py 4.13, with our own scripts for the force constants", "known_error": "In our tests near 300 K, some in PBEsol, crystals that were too anharmonic for this method or had imaginary modes came out at 0.3 to 4 times the measured value."}, "notes": ["The crystal is taken as perfectly ordered, and any mixing of its elements on one kind of site, as in a solid solution, would usually lower the conductivity, and greatly if their masses differ widely.", "An element's sites are numbered in the order in which the structure lists them.", "Wavevectors q are in the reciprocal axes of the conventional cell.", "The remaining notes are on the crystal's structure and ground state.", "The gap of an oxide of Zn, Cd, In or tetravalent Sn in r²SCAN+rVV10 is often half the real one."], "caution": "Some of these results are doubtful; see the notes after them.", "values": {"conductivity_W_per_m_K": null}, "structure": {"cell": {"a": 12.721, "b": 6.159, "c": 7.754, "beta": 120.31}, "sites": [["Cs", "4i", 0.0178, 0, 0.2565], ["Cs", "4i", 0.328, 0, 0.8966], ["Cd", "4i", 0.3582, 0, 0.3882], ["O", "4i", 0.1941, 0, 0.1364], ["O", "4i", 0.4881, 0, 0.6866]], "relaxed_in": "r²SCAN+rVV10", "starting_structure": "a calculated one from the Open Quantum Materials Database"}, "ground_state": {"method": "r²SCAN+rVV10", "program": "dft", "energy_above_hull_meV_per_atom": 37, "magnetic_order": "none"}, "notes_on_the_results": {"notes": ["The conductivity isn't settled, since the fitted force constants give imaginary phonons, among them one of 4i cm⁻¹ at q = (1/2, 0, −1/4) (in the Brillouin zone of C2/m), moving the atoms mostly along b, with 66% of its kinetic energy on Cs (36% on Cs1 and 31% on Cs2), 22% on Cd and 12% on O, which may be the fit's error or a real instability.", "With the imaginary modes simply left out, phono3py gives 0.78 W/(m K) at 300 K, as a mean over directions, with principal values from 0.57 to 0.99. That is by relaxation times and tunnelling, and without four-phonon scattering. It may be far off, and counts as no value. In our test in DFT, five real crystals with modes of up to 110i cm⁻¹ came out at 0.3 to 1.9 times their measured conductivities.", "Its harmonic spectrum, by frozen waves, leaves it unsettled whether any mode is imaginary. The lowest came out at 3i cm⁻¹ at q = (2/5, 0, −1/5).", "The remaining notes are on the crystal's structure and ground state.", "The crystal lies 37 meV per atom above another structure of this formula, one built by analogy with a form of Rb₂CdO₂, in space group Pbcn."]}, "run_times": {"this_property": ["Drawing of randomly displaced supercells: 2 s on 4 vCPUs (AMD EPYC).", "r²SCAN+rVV10 single point, 146 runs: from 6 s (30 atoms, 9 k-points) to 40 s (50 atoms, 6 k-points) on 16 vCPUs, summing to 43 min.", "r²SCAN DFPT permittivity and Born charges with their ground state (10 atoms, 60 k-points, further k-points of its own for the field's response): 22 s on 16 vCPUs (Intel Xeon).", "phono3py, harmonic phonons, after a fit of force constants to given forces (10 atoms, 990 q-points): 56 s on 16 vCPUs (AMD EPYC).", "phono3py, phonon Boltzmann transport by relaxation times with three-phonon scattering, after a fit of force constants to given forces (10 atoms, 990 q-points): 3.8 min on 16 vCPUs (AMD EPYC).", "Together these used 13 vCPU-hours."]}}